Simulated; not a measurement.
{"formula": "Sr3Al2HfO9", "space_group": "P-3m1", "property": "optical response and colour of a metal", "method": {"name": "r²SCAN", "program": "dft", "known_error": "In our tests on 21 metals, its reflectance near 633 nm missed the measured one by 4 percentage points in the median, but by 19 to 28 in copper, TiN and AuAl₂, and in an earlier test by 38 in VN."}, "notes": ["The spectrum is that of independent particles, without local fields or spin–orbit coupling. The free electrons' damping isn't calculated, but taken as 0.1 eV. The transitions between bands are smeared by 0.1 eV, and their lifetimes, which would smooth peaks and dips, are left out.", "A reflectance is a flat surface's at normal incidence, and the colour is that of its mirror reflection in daylight. They and ε are means over polarisations. The film is free-standing and has that mean ε, and the sunlight is AM1.5G. The sphere is far smaller than the wavelength, and a value for a range is a mean over photon energy. The dip is the lowest clear local minimum from 390 to 750 nm, and its place is only rough.", "These are the figures of the magnetic order that is given, and can change much with that order. The plasma energy and colour can be far off if the moments are false.", "The lowest plasmon is taken as the first energy at which ε₁ rises through zero with an ε₂ under 2, or under 5 if that zero is sharp. The strongest peak of energy loss can lie far higher.", "The remaining notes are on the crystal's structure and ground state.", "r²SCAN can give a metal moments that are too large, or that the real one lacks, and can choose the wrong order."], "caution": "The crystal's structure or ground state is in some doubt; see the notes after the results.", "values": {"unscreened_plasma_energy_of_free_electrons_eV": 1.88, "least_unscreened_plasma_energy_over_polarisations_eV": 1.62, "polarisation_of_plasmon_and_onset": "across c", "lowest_plasmon_eV": 1.43, "interband_onset_eV": null, "width_of_clear_window_above_plasmon_eV": 5.03, "reflectance_percent": {"450 nm": 5, "550 nm": 3, "633 nm": 2, "650 nm": 2}, "permittivity_at_633_nm": {"ε1": 1.3, "ε2": 0.61}, "dip_in_reflectance": {"wavelength_nm": 610, "reflectance_percent": 2}, "interband_ε2": {"0.5 eV": 21, "0.75 eV": 4.9, "1 eV": 1.2, "1.25 eV": 0.52, "1.5 eV": 0.52, "2 eV": 0.54, "3 eV": 0.34, "5 eV": 0.01}, "colour_CIELAB": {"L*": 19, "a*": 1, "b*": -13, "C*": 13}, "sunlight_absorbed_by_an_opaque_piece_percent": 71, "daylight_through_a_10_nm_film_percent": 95, "width_of_hyperbolic_range_eV": 0.0, "absorption_of_a_small_sphere_in_water_um2_per_um3": {"400 to 700 nm": 3.7, "700 to 1350 nm": 28}, "mean_interband_ε2_from_800_to_2500_nm": 3.6}, "structure": {"cell": {"a": 5.522, "c": 6.77}, "sites": [["Sr", "1a", 0, 0, 0], ["Sr", "2d", "1/3", "2/3", 0.3246], ["Al", "2d", "1/3", "2/3", 0.8375], ["Hf", "1b", 0, 0, 0.5], ["O", "3e", 0.5, 0, 0], ["O", "6i", 0.1733, 0.8267, 0.6784]], "relaxed_in": "r²SCAN", "starting_structure": "a calculated one from the Alexandria database"}, "ground_state": {"method": "r²SCAN", "program": "dft", "energy_above_hull_meV_per_atom": 84, "magnetic_order": "ferromagnetic"}, "notes_on_the_results": {"notes": ["The free electrons' plasma energy is 1.88 eV (2.0 across c and 1.6 along c). The plasmon is given for light polarised across c, where the crystal conducts best. With the transitions between bands, the lowest plasmon lies at 1.43 eV, where that polarisation's ε₁ rises through zero and ε₂, with the free electrons' part, is 0.69. By axis, the lowest plasmons are: 1.43 eV across c and 1.60 eV (a zero at 0.24 eV is too damped) along c.", "Up to 8 eV, the mean ε₂ of the transitions between bands has local peaks of 0.65 at 1.7 eV and 3.7 at 7.0 eV. For light polarised across c, the ε₂ of the transitions between bands is already over 1 at 0.3 eV, the lowest energy that is looked at, so no onset is given. But it falls under 1 higher up. Counting only energies below 5 eV, it stays there longest from 1.02 eV, and that stretch ends at 6.46 eV. It stays under 1 from the plasmon up to 6.46 eV, which is a clear window of 5.03 eV.", "At 633 nm, depending on the polarisation, it reflects 3% across c and 1% along c, a contrast of 2 points.", "Between 0.5 and 5 eV, a small sphere of it in water absorbs with its most prominent peak at 1.10 eV, where its cross-section for each volume is 89 μm² per μm³ and ε is −3.2 + 1.0i for the polarisation that absorbs most. The sphere's plasmon needs ε₁ near −3.5 and a small ε₂.", "From 1.43 eV to 1.59 eV, ε₁ is negative for one polarisation and positive for another. But to count as hyperbolic it has to be larger in size than ε₂ in both, and no such range is 0.05 eV wide. Within that stretch it comes nearest at 1.55 eV, where ε is 0.65 + 0.85i across c and −0.27 + 0.32i along c.", "The remaining notes are on the crystal's structure and ground state.", "The ground state's Fermi level lies about 0.6 eV below a gap of about 5.2 eV, with 2 holes between them for every 15 atoms. The crystal's carriers and moments are those of holes in its anions' p bands. A functional without exact exchange spreads such holes too far, and so can a hybrid on the same symmetric structure. A real crystal would probably trap them, on single anions or in bonds between two, and not be a magnetic metal."]}, "run_times": {"this_property": ["r²SCAN single point with independent-particle optics (15 atoms, 486 k-points, 137 bands, k·p interpolation between the k-points, spin-polarised): 59 s on 16 vCPUs (AMD EPYC)."]}}